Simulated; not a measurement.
{"series": "Core levels after adsorption of compounds of Ta on Si(100)-(2×1), with one F on each dimer atom", "what_changes": "the ligands", "about": "These values are gathered from the members' own records, and the series may have further members that aren't given here. A pair of members is compared in the methods that have both. The methods disagree on it if two put it in opposite orders, each by more than any stated margin, and it's otherwise too close to tell if one is within that margin. Signs are counted likewise. A percentage is null where the mean size is within the margin. Agreement between methods doesn't show that they're right.", "quantities": [{"quantity": "Ta 4f7/2 binding energy from the clean face's vacuum level, in eV", "methods_and_checks": ["Plane-wave PAW DFT in VASP 6.6.1, as the difference of total energies with and without a core hole, corrected on a surface for the hole's periodic images. Each functional takes the same structure, which r²SCAN+rVV10 in our DFT code relaxed, mostly from a learned potential's proposal. Each element's binding energies are tied to one measured line, so the functionals' agreement on their size shows little, and it's their changes between members that test them. The runs have a frozen core, and on our test molecules r²SCAN's 2p shifts of Al, Si, P and S were on average 6 to 7% larger than all-electron PySCF's, by up to 0.6 eV, and some metals' were off by as large a share or more. A small shift whose initial- and final-state parts nearly cancel can be off by a larger one. A member with unlike atoms of an element gives the sort that its note names. Unless the quantity names an element, that atom can be of another element from one member to the next, as the one that binds comes first. Outside metals each face has its own zero, its vacuum level, so a change of binding energy between faces includes that of their potentials, and spectra wouldn't show it as it stands. Members can differ in their site and coverage, and their own records have the known errors."], "members": [{"member": "TaCl5", "note": "4f7/2 of Ta in TaCl5, bonded to 5 Cl, and to F of the surface; its own record has a doubt; its sort is unchecked against measurements. Its energy was slow to settle, probably as electrons drifted into a level that the hole pulls down, so every functional's value may include some or all of that transfer.", "HSE06": 32.85, "PBEsol": 32.12}, {"member": "Ta(NMe2)5", "note": "4f7/2 of Ta in Ta(NMe2)5, bonded to 5 N, and to F of the surface; its sort is unchecked against measurements", "r²SCAN": 30.83, "HSE06": 30.81, "PBEsol": 30.28}]}, {"quantity": "shift of the named atom's line from the free molecule's, in eV", "methods_and_checks": ["Plane-wave PAW DFT in VASP 6.6.1, as the difference of total energies with and without a core hole, corrected on a surface for the hole's periodic images. Each functional takes the same structure, which r²SCAN+rVV10 in our DFT code relaxed, mostly from a learned potential's proposal. Each element's binding energies are tied to one measured line, so the functionals' agreement on their size shows little, and it's their changes between members that test them. The runs have a frozen core, and on our test molecules r²SCAN's 2p shifts of Al, Si, P and S were on average 6 to 7% larger than all-electron PySCF's, by up to 0.6 eV, and some metals' were off by as large a share or more. A small shift whose initial- and final-state parts nearly cancel can be off by a larger one. A member with unlike atoms of an element gives the sort that its note names. Unless the quantity names an element, that atom can be of another element from one member to the next, as the one that binds comes first. Outside metals each face has its own zero, its vacuum level, so a change of binding energy between faces includes that of their potentials, and spectra wouldn't show it as it stands. Members can differ in their site and coverage, and their own records have the known errors."], "members": [{"member": "TaCl5", "note": "4f7/2 of Ta in TaCl5, bonded to 5 Cl, and to F of the surface; counted from free TaCl5's Ta bonded to 5 Cl; its own record has a doubt; its sort is unchecked against measurements. Its energy was slow to settle, probably as electrons drifted into a level that the hole pulls down, so every functional's value may include some or all of that transfer.", "HSE06": -0.99}, {"member": "Ta(NMe2)5", "note": "4f7/2 of Ta in Ta(NMe2)5, bonded to 5 N, and to F of the surface; counted from free Ta(NMe2)5's Ta bonded to 5 N; its sort is unchecked against measurements", "r²SCAN": 1.45, "HSE06": 1.47, "PBEsol": 1.38}]}]}